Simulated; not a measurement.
{"formula": "Bi4Mn6O19", "space_group": "I23", "property": "phonon spectrum", "method": {"name": "harmonic phonons by finite displacements in r²SCAN+U", "program": "Our DFT code for the forces and phonopy 4.13 for the interpolation, with our own scripts for the force constants and sums", "known_error": "In our tests of r²SCAN, 11 of 136 crystals with a measured structure had an imaginary mode, and in 7 crystals whose lowest mode was at 20i to 73i cm⁻¹, VASP's lay within 9 cm⁻¹ of it."}, "notes": ["The force constants are from frozen waves at 3 distinct wavevectors, on a superlattice that is at least 14 Å across.", "The electrons are smeared by 0.15 eV, which weakens any anomaly that comes from the Fermi surface.", "The zone's boundary is listed only where a wave doubles the cell.", "r²SCAN can invent an imaginary mode in a magnetic metal: in our test it gave a stable ferromagnet (hcp Co) a large one, in two programs.", "The k-points can move a metal's low modes far: in our tests a denser mesh raised one by half in one metal, and made a large imaginary one real in another.", "The dispersion's lines are in the reciprocal axes of the conventional cell, and run from Γ up to the wave that doubles the primitive cell. A point with * is interpolated, which is least sure for the lowest branches, and can make a real mode imaginary.", "A negative frequency is an imaginary one.", "The vibrations are calculated without spin–orbit coupling, which can shift them with such heavy atoms.", "The remaining notes are on the crystal's structure and ground state.", "r²SCAN+U can choose the wrong magnetic order, or give one to a crystal that really has none."], "caution": "Some of these results are doubtful; see the notes after them.", "values": {"has_imaginary_modes": true, "most_imaginary_frequency_cm-1": -61, "most_imaginary_at": "H", "highest_frequency_cm-1": 698, "optical_frequencies_at_gamma_cm-1": [-24, -24, -24, 36, 36, 36, 60, 60, 60, 64, 64, 96, 151, 151, 151, 167, 167, 167, 205, 219, 219, 219, 229, 229, 229, 258, 258, 258, 286, 290, 290, 290, 329, 329, 329, 353, 353, 377, 377, 377, 378, 378, 378, 404, 404, 415, 415, 415, 441, 441, 441, 450, 457, 457, 458, 458, 458, 502, 502, 502, 516, 516, 516, 536, 536, 536, 536, 536, 551, 551, 551, 552, 608, 612, 612, 612, 629, 629, 629, 684, 684, 688, 688, 688], "frequencies_at_zone_boundary_cm-1": {"H": [-61, -61, -61, 37, 37, 37, 42, 42, 42, 80, 101, 101, 119, 119, 119, 149, 149, 149, 179, 179, 179, 218, 218, 218, 235, 235, 235, 259, 259, 259, 283, 283, 305, 305, 305, 330, 330, 337, 337, 337, 361, 361, 361, 378, 401, 401, 401, 414, 414, 414, 434, 434, 434, 439, 453, 453, 460, 460, 460, 480, 488, 488, 488, 508, 508, 508, 528, 533, 533, 533, 536, 536, 556, 556, 556, 618, 618, 618, 622, 622, 622, 649, 649, 688, 688, 688, 692], "N": [-54, -44, -20, 31, 32, 35, 43, 50, 51, 63, 66, 91, 92, 107, 134, 142, 165, 165, 174, 189, 190, 197, 207, 216, 218, 229, 239, 248, 255, 255, 267, 277, 295, 300, 305, 312, 324, 344, 348, 354, 358, 372, 380, 384, 384, 388, 401, 406, 419, 420, 424, 427, 431, 436, 442, 453, 459, 460, 471, 479, 479, 492, 495, 516, 523, 524, 528, 534, 536, 537, 541, 551, 556, 561, 564, 602, 606, 606, 613, 627, 627, 642, 650, 678, 692, 695, 698]}, "dispersion_cm-1": {"(ζ, 0, 0)": {"ζ = 0": [-24, -24, -24, 0, 0, 0, 36, 36, 36, 60, 60, 60, 64, 64, 96, 151, 151, 151, 167, 167, 167, 205, 219, 219, 219, 229, 229, 229, 258, 258, 258, 286, 290, 290, 290, 329, 329, 329, 353, 353, 377, 377, 377, 378, 378, 378, 404, 404, 415, 415, 415, 441, 441, 441, 450, 457, 457, 458, 458, 458, 502, 502, 502, 516, 516, 516, 536, 536, 536, 536, 536, 551, 551, 551, 552, 608, 612, 612, 612, 629, 629, 629, 684, 684, 688, 688, 688], "ζ = 1/2*": [-48, -43, -42, 29, 33, 36, 40, 47, 49, 73, 81, 82, 88, 93, 135, 141, 156, 163, 165, 183, 184, 195, 218, 219, 225, 232, 234, 245, 260, 262, 264, 274, 291, 301, 303, 319, 331, 331, 344, 360, 361, 369, 373, 375, 391, 395, 403, 409, 416, 423, 424, 428, 433, 436, 450, 452, 455, 458, 464, 483, 484, 494, 496, 509, 520, 522, 528, 531, 536, 538, 542, 546, 552, 557, 563, 603, 603, 617, 619, 625, 629, 631, 659, 686, 686, 694, 695], "ζ = 1": [-61, -61, -61, 37, 37, 37, 42, 42, 42, 80, 101, 101, 119, 119, 119, 149, 149, 149, 179, 179, 179, 218, 218, 218, 235, 235, 235, 259, 259, 259, 283, 283, 305, 305, 305, 330, 330, 337, 337, 337, 361, 361, 361, 378, 401, 401, 401, 414, 414, 414, 434, 434, 434, 439, 453, 453, 460, 460, 460, 480, 488, 488, 488, 508, 508, 508, 528, 533, 533, 533, 536, 536, 556, 556, 556, 618, 618, 618, 622, 622, 622, 649, 649, 688, 688, 688, 692]}, "(ζ, ζ, 0)": {"ζ = 0": [-24, -24, -24, 0, 0, 0, 36, 36, 36, 60, 60, 60, 64, 64, 96, 151, 151, 151, 167, 167, 167, 205, 219, 219, 219, 229, 229, 229, 258, 258, 258, 286, 290, 290, 290, 329, 329, 329, 353, 353, 377, 377, 377, 378, 378, 378, 404, 404, 415, 415, 415, 441, 441, 441, 450, 457, 457, 458, 458, 458, 502, 502, 502, 516, 516, 516, 536, 536, 536, 536, 536, 551, 551, 551, 552, 608, 612, 612, 612, 629, 629, 629, 684, 684, 688, 688, 688], "ζ = 1/4*": [-43, -33, -20, 24, 32, 41, 43, 51, 54, 56, 65, 69, 77, 95, 101, 142, 149, 165, 172, 179, 183, 186, 217, 221, 227, 231, 235, 243, 248, 259, 262, 282, 288, 294, 296, 317, 332, 336, 346, 358, 364, 374, 378, 381, 383, 385, 403, 407, 416, 418, 420, 432, 436, 439, 446, 449, 457, 459, 470, 473, 489, 493, 500, 513, 520, 524, 531, 534, 534, 537, 541, 548, 552, 559, 561, 602, 606, 612, 616, 626, 628, 631, 669, 680, 690, 693, 696], "ζ = 1/2": [-54, -44, -20, 31, 32, 35, 43, 50, 51, 63, 66, 91, 92, 107, 134, 142, 165, 165, 174, 189, 190, 197, 207, 216, 218, 229, 239, 248, 255, 255, 267, 277, 295, 300, 305, 312, 324, 344, 348, 354, 358, 372, 380, 384, 384, 388, 401, 406, 419, 420, 424, 427, 431, 436, 442, 453, 459, 460, 471, 479, 479, 492, 495, 516, 523, 524, 528, 534, 536, 537, 541, 551, 556, 561, 564, 602, 606, 606, 613, 627, 627, 642, 650, 678, 692, 695, 698]}, "(ζ, ζ, ζ)": {"ζ = 0": [-24, -24, -24, 0, 0, 0, 36, 36, 36, 60, 60, 60, 64, 64, 96, 151, 151, 151, 167, 167, 167, 205, 219, 219, 219, 229, 229, 229, 258, 258, 258, 286, 290, 290, 290, 329, 329, 329, 353, 353, 377, 377, 377, 378, 378, 378, 404, 404, 415, 415, 415, 441, 441, 441, 450, 457, 457, 458, 458, 458, 502, 502, 502, 516, 516, 516, 536, 536, 536, 536, 536, 551, 551, 551, 552, 608, 612, 612, 612, 629, 629, 629, 684, 684, 688, 688, 688], "ζ = 1/2*": [-38, -38, -38, 40, 40, 40, 44, 48, 48, 48, 53, 87, 116, 132, 148, 148, 148, 175, 175, 175, 191, 191, 191, 193, 242, 242, 242, 250, 253, 264, 264, 264, 285, 318, 318, 318, 329, 329, 329, 366, 366, 366, 372, 372, 380, 403, 403, 403, 418, 424, 424, 424, 431, 438, 446, 446, 446, 473, 473, 473, 489, 489, 489, 524, 524, 524, 533, 533, 533, 536, 553, 554, 554, 554, 570, 599, 602, 612, 612, 612, 625, 655, 655, 655, 697, 697, 697], "ζ = 1": [-61, -61, -61, 37, 37, 37, 42, 42, 42, 80, 101, 101, 119, 119, 119, 149, 149, 149, 179, 179, 179, 218, 218, 218, 235, 235, 235, 259, 259, 259, 283, 283, 305, 305, 305, 330, 330, 337, 337, 337, 361, 361, 361, 378, 401, 401, 401, 414, 414, 414, 434, 434, 434, 439, 453, 453, 460, 460, 460, 480, 488, 488, 488, 508, 508, 508, 528, 533, 533, 533, 536, 536, 556, 556, 556, 618, 618, 618, 622, 622, 622, 649, 649, 688, 688, 688, 692]}}, "density_of_states": {"bin_width_cm-1": 40, "percent_of_modes": [4, 6, 3, 4, 5, 6, 6, 5, 5, 7, 9, 7, 5, 11, 1, 8, 2, 4], "percent_imaginary": 3.5}, "mean_frequency_cm-1": null, "zero_point_energy_meV_per_atom": null, "vibrational_entropy_J_per_K_mol_atoms": null, "isochoric_heat_capacity_J_per_K_mol_atoms": null}, "structure": {"cell": {"a": 8.655}, "sites": [["Bi", "8c", 0.1642, 0.1642, 0.1642], ["Mn", "12e", 0.1597, 0.5, 0], ["O", "2a", 0, 0, 0], ["O", "12d", 0.3513, 0, 0], ["O", "24f", 0.0317, 0.2862, 0.6732]], "relaxed_in": "r²SCAN+U (U = 1.7 eV on Mn)", "starting_structure": "a calculated one from the Alexandria database"}, "ground_state": {"method": "r²SCAN+U", "program": "our DFT code", "energy_above_hull_meV_per_atom": 72, "magnetic_order": "ferromagnetic"}, "notes_on_the_results": {"notes": ["The imaginary modes weren't calculated again with more k-points, although too few can make one where the bands are steep.", "There are imaginary modes at 3 of the 3 wavevectors that were calculated. The lowest calculated mode is 61i cm⁻¹ at H. It has 82% of its kinetic energy on Bi and 18% on O. O moves furthest. So the crystal, as calculated, would distort at 0 K, unless zero-point motion prevents it. Heat can make such a structure stable, which harmonic phonons can't show.", "The sums over the modes don't count as values, since they need every mode to be real. With every imaginary mode, which is 3.4% of all, taken as a real one of the same size, the sums over the zone give a mean frequency of 358 cm⁻¹, a zero-point energy of 66.7 meV per atom, and at 298 K an entropy of 21.2 and a heat capacity of 18.9 J/(K·mol of atoms). The lowest gap in the spectrum runs from 570 to 599 cm⁻¹.", "It's calculated as a metal, without LO–TO splitting, so if the real crystal has a gap, the top of each band of modes may be too low.", "The forces are those of its calculated ferromagnetic order at 0 K.", "The remaining notes are on the crystal's structure and ground state.", "The ground state's Fermi level lies about 0.2 eV below a gap of about 1.9 eV, with 2 holes between them for every 29 atoms.", "The crystal comes out as a metal with its U, which suits insulators: a U favours moments, and an order of charges or orbitals that would open a gap can be missed."]}, "run_times": {"this_property": ["Our DFT code, r²SCAN+U single point, 69 runs (spin-polarised): from 45 s (29 atoms, 6×6×6 k-mesh) to 19 min (58 atoms, 108 k-points) on 16 vCPUs (Intel Xeon), summing to 11 h.", "phonopy, phonon spectrum and thermal properties from given force constants (29 atoms): 2 s on 4 vCPUs (AMD EPYC).", "phonopy, phonon density of states from given force constants (29 atoms): 2 s on 4 vCPUs (AMD EPYC).", "phonopy, phonon dispersion from given force constants (29 atoms): 2 s on 4 vCPUs (AMD EPYC).", "Together these used 172 vCPU-hours."]}}